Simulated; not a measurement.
{"formula": "CaF2", "space_group": "Fm-3m", "property": "relaxed structure and ground state", "method": {"name": "AM05", "program": "VASP 6.6.1", "in_general": "The crystal is relaxed with density functional theory in VASP, a plane-wave PAW code, using AM05, a GGA functional, with spin. DFT starts from a learned potential's guess (PET-MAD or PET-OMat) where that lies near the starting structure, and from the starting structure too where the guess goes far. A few collinear magnetic orders are tried wherever a moment survives, and the relaxation keeps the starting symmetry unless such an order lowers it. All this is at 0 K, for perfectly ordered crystals, without zero-point energy, spin–orbit coupling, a Hubbard U or long-range dispersion forces. VASP gives the energies, forces and stresses, and our own optimiser moves the atoms and the cell, with the stress corrected for the finite cutoff."}, "values": {"volume_Å3_per_atom": 13.47, "density_g_per_cm3": 3.21, "band_gap_eV": 7.39, "least_direct_gap_eV": 7.65, "magnetic_order": "none"}, "structure": {"cell": {"a": 5.448}, "sites": [["Ca", "4a", 0, 0, 0], ["F", "8c", 0.25, 0.25, 0.25]], "relaxed_in": "AM05", "starting_structure": "a measured one from the Crystallography Open Database", "before_relaxation": {"space_group": "Fm-3m", "cell": {"a": 5.463}, "sites": [["Ca", "4a", 0, 0, 0], ["F", "8c", 0.25, 0.25, 0.25]]}}, "measured": ["Measured at 298 K: a = 5.463 Å (Schreyer et al., Journal of Applied Crystallography, 2014; COD 2300449). The relaxed volume is 0.8% smaller."], "notes_on_the_results": {"notes": ["Relaxed CaF₂: space group Fm-3m, 3 atoms in the primitive cell, 13.47 Å³ per atom, 3.21 g/cm³", "Neighbours: Ca has 8 F at 2.36 Å [CaF₈ cube]. F has 4 Ca at 2.36 Å. The shortest Ca–Ca distance is 3.85 Å.", "Elemental F couldn't be calculated in AM05, so there is no formation energy.", "Magnetism: no moments survive from a start with parallel spins.", "Band gap (AM05): 7.39 eV, indirect, from X to Γ. The least direct gap is 7.65 eV, at Γ."]}, "run_times": {"this_calculation": ["VASP, AM05 single point, 2 runs (3 atoms): 8 s (8×8×8 k-mesh) and 11 s (5×5×5 k-mesh, spin-polarised, light settings) on 16 vCPUs (AMD EPYC).", "The learned potential PET-OMat, finite-difference Hessian to precondition DFT's relaxation (3 atoms): 9 s on 4 vCPUs (AMD EPYC).", "VASP, AM05 relaxation (3 atoms, 5×5×5 k-mesh, 3 steps): 13 s on 16 vCPUs (AMD EPYC).", "VASP, AM05 single point with band energies (3 atoms, 6×6×6 k-mesh, bands at 80 k-points): 13 s on 16 vCPUs (AMD EPYC).", "Together these used 13 vCPU-minutes."]}}